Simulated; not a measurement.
{"formula": "Ba3Cr(BO3)3", "space_group": "R-3", "property": "magnetic ground state among collinear orders", "method": {"name": "r²SCAN+U (U = 1 eV on Cr)", "program": "dft", "known_error": "On oxides and halides with a U in our tests, it told rightly whether a magnet has a net moment or is an antiferromagnet in 158 of 184, missed measured ordered moments by 0.3 μB on average, and gave an order to 10 of 11 that really have none. Its competing phases and elements may have used one too. Put on one zero, their energies agreed within 0.13 meV per atom in nine of ten, but about one magnetic run in fifty ended in another state."}, "notes": ["The moments are spins alone, and a site's is that within a sphere whose radius is about 0.4 of its atom's shortest bond.", "A label such as Cr1 counts that element's sites, in the structure's order.", "In our tests on oxides, the gap in r²SCAN with a U missed measured ones by 0.5 eV on average, and was about as often too wide as too narrow."], "caution": "Some of these results are doubtful; see the notes after them.", "structure": {"cell": {"a": 12.611, "c": 9.172}, "sites": [["Ba", "18f", 0.0382, 0.4714, 0.3024], ["Cr", "3a", 0, 0, 0], ["Cr", "3b", 0, 0, 0.5], ["B", "18f", 0.0521, 0.1764, 0.233], ["O", "18f", 0.0141, 0.2564, 0.19], ["O", "18f", 0.0266, 0.8876, 0.137], ["O", "18f", 0.0457, 0.1491, 0.3807]], "relaxed_in": "r²SCAN+U (U = 1 eV on Cr)", "starting_structure": "a guess, made by putting other elements into another crystal's structure, and relaxing or resizing it with learned potentials"}, "values": {"magnetic_order": "ferromagnetic", "kind_of_order_is_decided_in_this_method": false, "net_moment_μB_per_formula_unit": 3.0, "magnetisation_T": 0.17, "site_moments_μB": {"Cr1": 2.53, "Cr2": 2.45}, "list_of_orders": [{"order": "spins opposed in none of the Cr1–Cr2 pairs at 4.59 Å and 2/3 at 7.44 Å", "energy_meV_per_magnetic_atom": 0.0}, {"order": "parallel spins", "energy_meV_per_magnetic_atom": 0}, {"order": "spins opposed in half of the Cr1–Cr2 pairs at 4.59 Å and half at 7.44 Å", "energy_meV_per_magnetic_atom": 0.7}, {"order": "spins opposed in all of the Cr1–Cr2 pairs at 4.59 Å and all at 7.44 Å", "energy_meV_per_magnetic_atom": 1.4}]}, "ground_state": {"method": "r²SCAN+U", "program": "dft", "energy_above_hull_meV_per_atom": 0}, "notes_on_the_results": {"notes": ["By their coarse meshes of k-points, the list's energies can be several meV off.", "The magnetic order is undecided, since the lowest states are too close to rank with confidence. One of them has opposed spins and no net moment, and the values are for another.", "This is the lowest state found from six collinear starts. The list's distances and energies, per Cr, are from rougher runs with fewer k-points, on the structure relaxed from parallel spins. With the full k-points, and relaxed only where that promised a gain, the best other state lies within 0.1 meV per Cr of it. In the rougher runs, an opposed order at +1.4 meV per Cr has a gap in r²SCAN+U that is 0.14 eV wider than parallel spins'. The list leaves out further states, from +1.4 up."]}}